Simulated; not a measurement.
{"defect": "H in place of O", "place": "1.9 Å from the electrode's outer plane at interface 1", "stack": "orthorhombic Hf₀.₅Zr₀.₅O₂ between TiN(111) electrodes with 5.6 more O per nm²", "series": ["H in place of O, in a stack of orthorhombic Hf₀.₅Zr₀.₅O₂ between TiN(111) electrodes with 5.6 more O per nm², by its depth", "Impurities in place of O at interface 1, in a stack of orthorhombic Hf₀.₅Zr₀.₅O₂ between TiN(111) electrodes with 5.6 more O per nm², by the element", "H in place of O at the interface, for orthorhombic Hf₀.₅Zr₀.₅O₂ between electrodes, by the electrode"], "model": "The clean cell has 374 atoms and an area of 160 Å², with sides of 15.2 and 10.5 Å. It repeats the electrode and the oxide with no vacuum, so it's a shorted capacitor with two interfaces, whose outer planes of metal are 18.1 Å apart. The electrode is 7 atomic planes of rock-salt TiN(111), ending in Ti. It's strained by +1.6% and +1.3% in the plane, to fit the oxide, which has r²SCAN's lattice. The oxide has 9 O atoms beyond its formula for each interface. Its interior is polarised across the layers, from interface 2 towards interface 1, and its planes of Hf and Zr alternate. From interface 1 to 2, its planes of 12 cations have 20, 24, 25, 24, 24, 24 and 21 O atoms before, between and after them. The oxide's first layer at interface 1 is polarised the other way, which makes a head-to-head wall about 5 Å in, with an extra O atom. The learned potential PET-MAD annealed its faces from 2200 K, with springs that kept the electrode whole and the layers from mixing. r²SCAN took the lowest of 3 such stacks, tried 14 local disturbances on it (none of the last round lowered it by over 0.06 eV), and relaxed its atoms and period. It is one model, and a real interface has many structures. The Zr atoms at the head-to-head wall can trap electrons, which then count in the charge state of a defect beside them.", "method": "Plane-wave PAW DFT, with waves that fade out about a cutoff of 510 eV and end at 561, a shifted 2×2×1 k-mesh and 0.2 eV of Gaussian smearing, extrapolated to none. The meta-GGA r²SCAN relaxed all the atoms. The screened hybrid HSE06, the meta-GGA LAK and the GGA PBEsol are single points on its structures. Each functional's last run had a search for lower electronic states, and a free spin unless a note says otherwise. A hybrid gives the oxide the widest gap of these, and is the least suited to the metal. The learned potential PET-MAD relaxed 15 starts at this site. r²SCAN relaxed 3 of the resulting forms. Before r²SCAN's lowest form was chosen, another learned potential relaxed 64 distortions of the best so far, and r²SCAN relaxed 2 of the new forms that it gave. The lattice is the clean stack's. Every formation energy includes r²SCAN's step to a 4×4×1 mesh, which is −0.02 eV. The oxide's band edges are its bulk's in the same functional, lined up by the potential at its inner atoms. The cell is neutral, so any charge on the defect comes from the electrodes, whose Fermi level sets it. Every value is for this cell's 6.3 × 10¹³ defects per cm², with no correction to a lone defect. Inside the oxide that density favours smaller charges, lowers a positive defect's levels and raises a negative one's. No value has vibrations or temperature.", "known_errors": "Against 10 measured barriers for electrons, in stacks with stoichiometric interfaces, HSE06 was 1.34 eV off on average (42% of their size), mostly too low. That failed our check, as it did no better between like cases than predicting no change. Against 8 measured barriers for electrons, in stacks with oxidised interfaces, HSE06 was 0.80 eV off on average (25% of their size), mostly too low. That failed our check, as it did no better between like cases than predicting no change. A defect's shift of the barrier had the measured sign in 9 of 9 cases in HSE06, as a median over sites, though 7 of those medians were under 0.1 eV. No formation energy or size of a shift was checked. Where this model's barriers differ from a real gate's, a defect inside the oxide can take another charge there, and its energy differs by about its charge times that. In r²SCAN, doubling the cell's area (at one k-point) lowered the formation energies of charged defects inside the oxide by 0.07 to 0.21 eV in HfO₂ (four cases, averaging 3.5% of their mean size) and by 0.4 to 0.5 eV in SiO₂ (three, 23%). It moved two in amorphous Al₂O₃ by −0.1 and +0.7 eV, the second of which had rebuilt the small cell's glass, and two at an interface by up to 0.06 eV. A harder search, from other random starts, agreed within 0.02 eV in 22 of 23 sampled cases, and lowered one O vacancy in a glass by 1.4 eV (23%). Both used only PET-MAD. Further starts from another learned potential lowered 5 of 50 cases by over 0.1 eV, by a median of 0.4 eV (19%) and up to 4.8, and the method says whether this case had those. No search annealed, so a lower form can still be missed, above all in a glass.", "notes": ["In LAK, r²SCAN and PBEsol the oxide's inner atoms hold a little charge at the Fermi level, in the tails of the electrode's states or in states of their own.", "The clean oxide has filled states of its own in its gap, 1.1 eV under the Fermi level in r²SCAN.", "With a free spin HSE06 makes a false magnet of this electrode (0.19 μB on its average atom), so its values here have no spin."], "conventions": "A formation energy exchanges atoms with H₂ molecules and O₂ molecules. Edges and peaks count from the Fermi level, and the near atoms' places from the defect, with z rising through the oxide from interface 1 to 2. The barrier runs from the Fermi level to the oxide's conduction edge. The bands' shift fades towards a far electrode because the two are shorted. The barrier's shift follows that of the bands back to the nearer interface, and a positive one raises the electrode's effective work function. A peak is one in the density of Kohn–Sham states on the oxide's atoms near the defect, between −5 and +2.8 eV, and isn't a charge transition level. An orbital of both spins that lay wholly on those atoms would count as two states.", "the_site_in_the_clean_stack_in_r²SCAN": [{"atom": "O146", "bonds_angstrom": ["Hf 2.10", "Ti 2.16", "Ti 2.31", "Hf 2.35", "Ti 2.39"], "bader_charge": -1.44}], "formation_energy_eV": {"HSE06": 5.0, "LAK": 5.2, "r²SCAN": 5.3, "PBEsol": 5.03}, "electron_barrier_of_the_clean_interface_eV": {"HSE06": 0.32, "LAK": 0.12, "r²SCAN": 0.15, "PBEsol": 0.09}, "shift_of_that_barrier_eV": {"HSE06": 0.17, "LAK": 0.12, "r²SCAN": 0.12, "PBEsol": 0.08}, "agreement_of_the_functionals": {"formation_energy": "the same sign in all, with a spread of 0.30 eV, or 6% of its mean size", "shift_of_the_barrier": "the same sign in all, with a spread of 0.09 eV, or 73% of its mean size"}, "relaxed_structure": {"r²SCAN": {"bonds_angstrom": {"H375": {"Hf159": 1.98, "Ti131": 2.0, "Hf157": 2.13}}, "largest_move_of_a_host_atom_angstrom": {"within 5 Å": 0.17, "beyond": 0.1}, "near_atoms_angstrom": {"H375": [0.0, 0.0, 0.0], "Hf159": [0.7, 1.67, 0.8], "Ti131": [1.0, 0.06, -1.74], "Hf157": [-1.76, -0.56, 1.07], "O148": [1.3, -1.92, -0.44], "O182": [-0.65, 0.82, 2.26], "O361": [-1.98, -1.61, -0.68], "O175": [1.67, 0.13, 2.06], "O360": [2.53, 0.79, -0.45], "Ti127": [-2.02, 0.14, -1.89], "O183": [-0.47, -2.01, 1.85], "N106": [-0.46, -0.79, -2.94], "Hf161": [2.89, -0.91, 0.89], "Ti126": [-0.45, -2.54, -1.86], "Ti128": [-0.41, 2.73, -1.85], "Zr193": [0.37, -0.76, 3.47], "N111": [1.09, 1.79, -2.96]}}}, "other_minima_without_the_electronic_search": {"r²SCAN": [{"eV_higher": 0.04, "bonded_to": "two Hf and one Ti"}, {"eV_higher": 0.16, "bonded_to": "three Ti and one Hf"}, {"eV_higher": 1.09, "bonded_to": "two Hf and one Ti"}]}, "electrons": {"HSE06": {"oxide_edges_nearest_the_defect_in_the_clean_stack_eV": {"valence": -5.24, "conduction": 0.32}, "those_edges_as_the_layer_of_defects_shifts_them_eV": {"valence": -5.12, "conduction": 0.45}, "peaks_that_it_adds_in_that_gap": [{"eV": -1.61, "state": "filled", "states_on_the_near_atoms": 0.5, "mostly_on": ["Hf159", "H375", "Hf157"]}], "bader_electrons_gained_by_the_electrode": 0.2, "bader_charges": {"H375": -0.69, "Hf159": 2.24, "Ti131": 1.59, "Hf157": 2.34}, "their_changes_from_the_clean_stack": {"Hf159": -0.48, "Ti131": -0.19, "Hf157": -0.23}, "shift_of_the_oxide's_bands_eV_by_distance_from_that_interface": {"4 Å": 0.13, "7 Å": 0.12, "9 Å": 0.09, "12 Å": 0.06, "15 Å": 0.04}}, "LAK": {"oxide_edges_nearest_the_defect_in_the_clean_stack_eV": {"valence": -4.46, "conduction": 0.12}, "those_edges_as_the_layer_of_defects_shifts_them_eV": {"valence": -4.36, "conduction": 0.21}, "peaks_that_it_adds_in_that_gap": [{"eV": -1.39, "state": "filled", "states_on_the_near_atoms": 0.5, "mostly_on": ["Hf159", "H375", "Hf157"]}], "bader_electrons_gained_by_the_electrode": 0.19, "bader_charges": {"H375": -0.73, "Hf159": 2.23, "Ti131": 1.61, "Hf157": 2.36}, "their_changes_from_the_clean_stack": {"Hf159": -0.49, "Ti131": -0.18, "Hf157": -0.23}, "spin_on_the_near_atoms_muB": 0.33, "shift_of_the_oxide's_bands_eV_by_distance_from_that_interface": {"4 Å": 0.1, "7 Å": 0.08, "9 Å": 0.06, "12 Å": 0.04, "15 Å": 0.02}}, "r²SCAN": {"oxide_edges_nearest_the_defect_in_the_clean_stack_eV": {"valence": -4.3, "conduction": 0.15}, "those_edges_as_the_layer_of_defects_shifts_them_eV": {"valence": -4.21, "conduction": 0.24}, "peaks_that_it_adds_in_that_gap": [{"eV": -1.29, "state": "filled", "states_on_the_near_atoms": 0.5, "mostly_on": ["Hf159", "H375", "Hf157"]}], "bader_electrons_gained_by_the_electrode": 0.21, "bader_charges": {"H375": -0.69, "Hf159": 2.19, "Ti131": 1.57, "Hf157": 2.29}, "their_changes_from_the_clean_stack": {"Hf159": -0.48, "Ti131": -0.18, "Hf157": -0.23}, "spin_on_the_near_atoms_muB": 0.0, "shift_of_the_oxide's_bands_eV_by_distance_from_that_interface": {"4 Å": 0.1, "7 Å": 0.08, "9 Å": 0.06, "12 Å": 0.04, "15 Å": 0.02}}, "PBEsol": {"oxide_edges_nearest_the_defect_in_the_clean_stack_eV": {"valence": -3.78, "conduction": 0.09}, "those_edges_as_the_layer_of_defects_shifts_them_eV": {"valence": -3.72, "conduction": 0.16}, "peaks_that_it_adds_in_that_gap": [{"eV": -1.07, "state": "filled", "states_on_the_near_atoms": 0.5, "mostly_on": ["Hf159", "H375", "Hf157"]}], "bader_electrons_gained_by_the_electrode": 0.21, "bader_charges": {"H375": -0.63, "Hf159": 2.1, "Ti131": 1.49, "Hf157": 2.19}, "their_changes_from_the_clean_stack": {"Hf159": -0.46, "Ti131": -0.17, "Hf157": -0.22}, "spin_on_the_near_atoms_muB": 0.0, "shift_of_the_oxide's_bands_eV_by_distance_from_that_interface": {"4 Å": 0.07, "7 Å": 0.06, "9 Å": 0.04, "12 Å": 0.03, "15 Å": 0.02}}}, "run_times": ["search of the defect's forms with the learned potential PET-MAD (374 atoms): 350 s on 16 vCPUs (Intel Xeon).", "relaxation with r²SCAN, 6 runs (374 atoms): 123 to 923 s each on 32 vCPUs (AMD EPYC, Intel Xeon).", "single point with r²SCAN, 4 runs (374 atoms): 626 to 1,564 s each on 32 vCPUs (AMD EPYC, Intel Xeon).", "relaxations with a learned potential, and not DFT (374 atoms): 17 s on one shared H100.", "single point with HSE06, 3 runs (374 atoms): 139 to 2,319 s each on one H200.", "single point with LAK, 2 runs (374 atoms): 1,137 to 3,843 s each on 32 vCPUs (AMD EPYC).", "single point with PBEsol, 2 runs (374 atoms): 508 to 692 s each on 32 vCPUs (AMD EPYC)."]}